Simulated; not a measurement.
{"formula": "Na3Th2PaTe6", "space_group": "C2/m", "property": "electric field gradients and quadrupole couplings", "method": {"name": "r²SCAN+rVV10", "program": "dft", "known_error": "In our tests on 74 crystals, none a known magnet or with a U, 83 quadrupole couplings lay typically 10% from the measured ones, but small ones can be far off, and in four salts with nearly degenerate d orbitals Fe's Mössbauer splittings were mostly 1.6 to 3 times too large."}, "notes": ["The gradients are for atoms at rest. Vzz is the tensor's principal value of largest size. A coupling is the size of eQVzz/h, for the isotope's tabulated quadrupole moment Q (Stone, IAEA, INDC(NDS)-0833, 2021). A site's number counts its element's sites in the structure's order.", "Spin–orbit coupling is left out, which can move the gradients at and beside Th, Pa and Te. In our tests it moved some heavy elements' by next to nothing, and Bi's in Bi₂Se₃ by over half.", "We haven't compared a gradient at Th with measurement, so the known error doesn't cover it.", "The gradients are those of the magnetic state, whose order, uneven filling of the orbitals or slight distortion can give a site a gradient or an asymmetry that the structure's symmetry forbids. Where it makes a site's atoms differ, the largest is given. An NQR line leaves out the hyperfine field of that order, which would split it.", "The remaining notes are on the crystal's structure and ground state.", "Few compounds of Pa have been made, so a missing competing phase is likelier than usual.", "A partly filled 5f shell has several states in r²SCAN, and a calculation can end in one that is up to 0.1 eV per atom above the lowest, with another gap and another ranking of the magnetic orders. In our tests, r²SCAN's volumes for metals with moments on uranium, plutonium or americium ran from 6% too small to 15% too large.", "The ground state's moments on protactinium are the spins alone, without the orbital moments that spin–orbit coupling brings. The real moments on protactinium, and their order, may be quite different, and in many such metals they vanish.", "DFT can miss strong correlation in the 5f bands of protactinium, so the real states at the Fermi level may be quite different.", "r²SCAN+rVV10 can give a metal moments that are too large, or that the real one lacks, and can choose the wrong order."], "caution": "Some of these results are doubtful; see the notes after them.", "values": {"sites": {"Na1": {"Vzz_1e21_V_per_m2": 0.19, "asymmetry": 0.41, "Vzz_axis": "towards a neighbouring Te", "isotope": "23Na", "quadrupole_coupling_size_MHz": 0.49, "highest_NQR_line_MHz": 0.252}, "Na2": {"Vzz_1e21_V_per_m2": 0.09, "asymmetry": 0.77, "Vzz_axis": "along b", "isotope": "23Na", "quadrupole_coupling_size_MHz": 0.217, "highest_NQR_line_MHz": 0.119}, "Th": {"Vzz_1e21_V_per_m2": -4.28, "asymmetry": 0.7, "isotope": "229Th", "quadrupole_coupling_size_MHz": 322, "highest_NQR_line_MHz": 89.6}, "Pa": {"Vzz_1e21_V_per_m2": null}, "Te1": {"Vzz_1e21_V_per_m2": 2.38, "asymmetry": 0.34}, "Te2": {"Vzz_1e21_V_per_m2": -3.19, "asymmetry": 0.45}}}, "structure": {"cell": {"a": 7.711, "b": 12.821, "c": 8.086, "beta": 106.97}, "sites": [["Na", "2a", 0, 0, 0], ["Na", "4g", 0, 0.3356, 0], ["Th", "4h", 0, 0.1765, 0.5], ["Pa", "2d", 0, 0.5, 0.5], ["Te", "4i", 0.2431, 0, 0.7387], ["Te", "8j", 0.2545, 0.3358, 0.7529]], "relaxed_in": "r²SCAN+rVV10", "starting_structure": "a calculated one from the Alexandria database"}, "ground_state": {"method": "r²SCAN+rVV10", "program": "dft", "energy_above_hull_meV_per_atom": 55, "magnetic_order": "antiferromagnetic"}, "notes_on_the_results": {"notes": ["In 10²¹ V/m², Vzz comes out as +9.29 (asymmetry 0.13) at Pa. That isn't given as a value, since the f shell may be partly filled, and this calculation can't be relied on for which of its orbitals are filled.", "At Th, Te1 and Te2, a coarser mesh of k-points may change the gradient by up to a quarter, or by 0.04 × 10²¹ V/m² where it is small.", "The remaining notes are on the crystal's structure and ground state.", "Against the structure on which the magnetic orders were first compared, the lowest one's relaxation strains the crystal by up to 1.9% and shifts atoms by up to 0.06 Å.", "Spin–orbit coupling takes the ground state's density of states at the Fermi level from 0.35 to 0.42 per eV per atom."]}, "run_times": {"this_property": ["r²SCAN+rVV10 single point with electric field gradients, 2 runs (24 atoms, spin-polarised): 3.4 min (135 k-points) and 7.2 min (288 k-points) on 16 vCPUs (Intel Xeon)."]}}